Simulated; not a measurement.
{"formula": "FeAmI6", "space_group": "C2/m", "property": "plasma frequency and Fermi velocity", "method": {"name": "r²SCAN+U+rVV10 (U = 2.5 eV on Fe)", "program": "The DFT code and BoltzTraP2 26.3.1", "known_error": "In our tests on 28 metals, its plasma frequencies missed the measured ones by 13% in the median and were mostly too high, most of all in the magnets Fe and FeSn, at 1.7 and 2.6 times the measured."}, "notes": ["BoltzTraP2 interpolated the bands from 509 irreducible k-points. The sums over the Fermi surface are at 300 K, without spin–orbit coupling. The plasma frequency is Drude's, unscreened. All electrons are taken to have one mean free path λ, which isn't calculated. Correlations that make electrons heavier are left out.", "In reality an actinide's 5f bands are much changed by spin–orbit coupling and by correlation, which are left out, so these figures are only a rough guide wherever those bands reach the Fermi level.", "These figures depend on the U, and this method can leave a real Mott insulator metallic.", "These are the figures of the magnetic order that is given, and can change much with that order.", "The remaining notes are on the crystal's structure and ground state.", "Nearly all the compounds of Am from which the hull is built are copies of like elements' compounds, so a missing competing phase is likelier than usual.", "A partly filled 5f shell has several states in r²SCAN, and a calculation can end in one that is up to 0.1 eV per atom above the lowest, with another gap and another ranking of the magnetic orders. In our tests against measurement, r²SCAN bound trivalent americium too weakly, by about 0.8 eV for each Am atom, and tetravalent by 0.4. So it can make americium divalent where it really isn't.", "The ground state's moments on americium are the spins alone, without the orbital moments that spin–orbit coupling brings. In trivalent americium, the usual kind, the orbital moment cancels the spin, so americium may really have no moment.", "r²SCAN puts the filled 5f levels of americium too high and the empty ones too low, which can close a gap, and then makes its magnetic order unreliable.", "r²SCAN+U+rVV10 can choose the wrong magnetic order, or give one to a crystal that really has none."], "caution": "The crystal's structure or ground state is in some doubt; see the notes after the results.", "structure": {"cell": {"a": 7.189, "b": 12.552, "c": 6.899, "beta": 89.8}, "sites": [["Fe", "2a", 0, 0, 0], ["Am", "2c", 0, 0, 0.5], ["I", "4i", 0.3281, 0, 0.7693], ["I", "8j", 0.1609, 0.1651, 0.2324]], "relaxed_in": "r²SCAN+U+rVV10 (U = 2.5 eV on Fe)", "starting_structure": "a guess, made by putting other elements into another crystal's structure, with its cell estimated from like compounds, by learned potentials and a fit to DFT's volumes"}, "values": {"plasma_frequency_eV": 0.9, "rms_fermi_velocity_1e5_m_per_s": 1.59, "resistivity_times_mean_free_path_1e-16_ohm_m2": 108, "lowest_plasma_frequency_eV": 0.65, "highest_plasma_frequency_eV": 1.1, "resistivity_times_mean_free_path_along_best_axis_1e-16_ohm_m2": 83.2, "resistivity_times_mean_free_path_along_worst_axis_1e-16_ohm_m2": 173, "spin_polarisation_of_current_percent": 100}, "ground_state": {"method": "r²SCAN+U+rVV10", "program": "dft", "energy_above_hull_meV_per_atom": 86, "magnetic_order": "ferrimagnetic", "kind_of_order_is_decided_in_this_method": false}, "notes_on_the_results": {"notes": ["The plasma frequency is 1.10 eV along b, 0.89 at 18° from a and 0.65 at 18° from the normal to the ab plane, with a root mean square of 0.90.", "The resistivity times λ is 83.2 × 10⁻¹⁶ Ω m² along b, 101 at 18° from [101] and 173 at 21° from [10−1], with a harmonic mean of 108.", "The mean plasma frequency is 0.90 eV for the majority spin and 0.00 eV for the minority spin, which add in squares. In these sums the two spins have 0.48 and 0.00 states per eV and atom. With one relaxation time, the current's spin polarisation is 100%, in favour of the majority spin.", "The remaining notes are on the crystal's structure and ground state.", "The crystal's structure is within 0.1 Å of space group P-31m.", "The magnetic order is undecided, since the runs disagree on how the lowest states rank.", "Against the structure on which the magnetic orders were first compared, the lowest one's relaxation strains the crystal by up to 3.5%.", "The crystal comes out as a metal with its U, which suits insulators: a U favours moments, and an order of charges or orbitals that would open a gap can be missed."]}, "run_times": {"this_property": ["r²SCAN+U+rVV10 single point with band energies, 5 runs (8 atoms, 300 k-points, spin-polarised): from 84 s (bands at 74 k-points) to 4.4 min (bands at 509 k-points) on 16 vCPUs (Intel Xeon), summing to 14 min.", "BoltzTraP2, band interpolation and Boltzmann transport, 3 runs (8 atoms, 9 bands): from 3 s (74 irreducible k-points) to 5 s (509 irreducible k-points) on 4 vCPUs, summing to 12 s.", "Together these used 3.7 vCPU-hours."]}}